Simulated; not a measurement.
{"formula": "CuScHfS4", "space_group": "Imma", "property": "point defect", "of": {"defect": "S vacancy", "site": ["S", "8i", 0.2442, 0.25, 0.0066]}, "method": {"name": "r²SCAN supercell at one k-point, searched from several starting structures in PBEsol, corrected for its size, and set against HSE06's band edges", "program": "VASP 6.6.1, with our DFT code for the band edges and the permittivity, and pydefect 0.10.1 for the correction", "known_error": "Seven anion vacancies' levels were 0.6 eV from measured ones on average; formation energies were 0.5 eV off for Schottky and Frenkel pairs, nearly all in halides, and a like calculation of neutral oxygen vacancies was 0.8 eV off."}, "notes": ["The remaining notes are on the crystal's structure and ground state.", "r²SCAN puts Cu's and Ag's filled d levels too high, so such a compound's gap is typically 0.6 to 1.1 eV too narrow, and can close."], "caution": "Some of these results are doubtful; see the notes after them.", "values": {"host_band_gap_eV": 0.9, "stable_charges": [2, 1, 0], "further_charges_may_be_stable": true, "transition_levels": [{"charges": "+2/+1", "above_valence_band_eV": 0.87, "below_conduction_band_eV": 0.03, "kind": "shallow donor"}, {"charges": "+1/0", "above_valence_band_eV": 0.89, "below_conduction_band_eV": 0.01, "kind": "shallow donor"}], "formation_energy_with_fermi_level_at_valence_band_top_eV": {"+2": 0.39, "+1": 1.26, "0": 2.16}, "formation_energy_with_fermi_level_in_mid_gap_eV": 1.29, "growth_for_these_energies": {"favours_the_defect": "most", "chemical_potentials_from_elements_at_0_K_eV": {"S": -1.36}, "in_equilibrium_with": ["elemental Cu", "solid HfS₂ from the Materials Project", "solid Sc₂S₃ from the Materials Project"]}, "opposite_growth": {"chemical_potentials_from_elements_at_0_K_eV": {"S": -0.05}, "in_equilibrium_with": ["solid Sc₂S₃ from the Materials Project", "solid HfS₃ from the Materials Project", "solid Cu₂ScS₄ from our own calculations"], "adds_to_formation_energy_eV": 1.32}}, "structure": {"cell": {"a": 7.343, "b": 7.343, "c": 10.401}, "sites": [["Cu", "4e", 0, 0.25, 0.6202], ["Sc", "4a", 0, 0, 0], ["Hf", "4c", 0.25, 0.25, 0.25], ["S", "8h", 0, 0.0076, 0.2493], ["S", "8i", 0.2442, 0.25, 0.0066]], "relaxed_in": "r²SCAN", "starting_structure": "a calculated one from the Alexandria database"}, "ground_state": {"method": "r²SCAN", "program": "our DFT code", "energy_above_hull_meV_per_atom": 0, "magnetic_order": "none"}, "notes_on_the_results": {"notes": ["Charges from +2 to 0 were calculated, in a supercell of 56 atoms whose images lie 10.4 Å apart. There, at one mean-value k-point, away from Γ, VASP relaxed six defect structures with PBEsol, and then, with r²SCAN, the best at each charge that the defect held. A relaxation stops, often at its first step in the second functional, once it is predicted to gain under 4 meV more in the first or 8 meV in the second, and that gain is counted. One that runs out of steps may have up to 50 meV left. The size correction (after Kumagai and Oba) uses a static permittivity of 18 to 27 by axis, from our DFT code's perturbation theory with r²SCAN. That functional gives this crystal a direct gap of only 0.18 eV, so the permittivity is a rough one, from a coarse k-mesh that avoids the points of high symmetry. Of two sites it is on the one that is lowest at a charge of +2, by 0.20 eV in PBEsol. Its other charges were started only there, and on another site its levels may differ.", "Aligned by the mean electrostatic potential, HSE06's valence-band top lies 0.51 eV below r²SCAN's, and its conduction-band bottom 0.19 eV above r²SCAN's, whose gap is 0.20 eV with the supercell's settings. These values leave out spin–orbit coupling, which hardly changes the ground state's gap. Unless it is said below, a deep level stays put while those edges move, so its depth changes by that edge's shift.", "The level (+2/+1) is shallow: no deeper state of its electron was found by a search that began in PBEsol, and a hydrogen-like model with a calculated band mass of 0.22 free-electron masses binds it by roughly 0.027 eV. The level (+1/0) is shallow: no deeper state of its electron was found by a search that began in PBEsol, and a hydrogen-like model with a calculated band mass of 0.22 free-electron masses binds it by under 0.01 eV.", "At a charge of +2, its nearest Cu (at first 2.29 Å away) moves about 0.65 Å outwards, its nearest Hf (at first 2.53 Å away) moves about 0.35 Å outwards, and its 2 nearest Sc (at first 2.57 Å away) move about 0.3 Å outwards.", "No run was made at a negative charge, since the search stops where PBEsol shows no level of the defect's own for more electrons, so such a state isn't ruled out."]}, "run_times": {"this_property": ["Our DFT code, r²SCAN single point (14 atoms, 3×3×3 k-mesh): 8 s on 4 vCPUs (Intel Xeon).", "Our DFT code, HSE06 single point, 2 runs (14 atoms, 4×4×4 k-mesh): 56 to 70 s each on 16 vCPUs (Intel Xeon).", "Our DFT code, HSE06 single point with band energies (14 atoms, 4×4×4 k-mesh, bands at 4 k-points): 2.4 min on 16 vCPUs (Intel Xeon).", "Our DFT code, r²SCAN single point with band energies (14 atoms, 4×4×4 k-mesh, bands at 4 k-points): 14 s on 4 vCPUs (Intel Xeon).", "Our DFT code, r²SCAN DFPT permittivity and Born charges with their ground state (14 atoms, 3×3×3 k-mesh): 2.5 min on 16 vCPUs (Intel Xeon).", "Our DFT code, r²SCAN DFPT Γ-point phonons with their ground state (14 atoms, 3×3×3 k-mesh): 11 min on 16 vCPUs (Intel Xeon).", "pydefect, finite-size charge corrections, 5 runs: 2 to 3 s each on 4 vCPUs (AMD EPYC), summing to 12 s.", "Its runs, timed or not, include those on the perfect crystal, and any on an element, but not those behind its hull of competing phases."]}}